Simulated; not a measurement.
{"formula": "Sr4SeS3", "space_group": "C2/m", "property": "point defect", "of": {"defect": "interstitial S"}, "method": {"name": "r²SCAN+rVV10 supercell at one k-point, searched from several starting structures in PBEsol, corrected for its size, and set against HSE06's band edges", "program": "VASP 6.6.1, with our DFT code for the band edges and the permittivity, and pydefect 0.10.1 for the correction"}, "notes": ["Charges from +2 to −2 were calculated, in a supercell of 48 atoms whose images lie 11.4 Å apart. There, at one mean-value k-point, away from Γ, VASP relaxed 18 defect structures with PBEsol, and then, with r²SCAN+rVV10, the best at each charge that the defect held. A relaxation stops, often at its first step in the second functional, once it is predicted to gain under 4 meV more in the first or 8 meV in the second, and that gain is counted. One that runs out of steps may have up to 50 meV left. The size correction (after Kumagai and Oba) uses a static permittivity of 10.3.", "The remaining notes are on the crystal's structure and ground state.", "The gap in r²SCAN+rVV10 is typically 20 to 30% too narrow, by our tests."], "caution": "Some of these results are doubtful; see the notes after them.", "structure": {"cell": {"a": 14.241, "b": 4.293, "c": 7.44, "beta": 100.04}, "sites": [["Sr", "4i", 0.1255, 0, 0.3804], ["Sr", "4i", 0.3714, 0, 0.129], ["Se", "2a", 0, 0, 0], ["S", "2d", 0, 0.5, 0.5], ["S", "4i", 0.2514, 0, 0.7491]], "relaxed_in": "r²SCAN+rVV10", "starting_structure": "a calculated one from the Materials Project"}, "values": {"host_band_gap_eV": 3.27, "stable_charges": [1, 0, -2], "transition_levels": [{"charges": "+1/0", "above_valence_band_eV": 0.45, "below_conduction_band_eV": 2.83}, {"charges": "0/-2", "above_valence_band_eV": 3.04, "below_conduction_band_eV": 0.23}], "formation_energy_with_fermi_level_at_valence_band_top_eV": {"+2": 1.39, "+1": 1.24, "0": 1.68, "-1": 5.07, "-2": 7.76}, "formation_energy_with_fermi_level_in_mid_gap_eV": 1.68, "growth_for_these_energies": {"favours_the_defect": "most", "chemical_potentials_from_elements_at_0_K_eV": {"S": -0.2}, "in_equilibrium_with": ["the phases into which the crystal would decompose, in its place", "elemental Se", "solid SrS from the Materials Project", "solid SrSe from the Materials Project"]}, "opposite_growth": {"chemical_potentials_from_elements_at_0_K_eV": {"S": -4.98}, "in_equilibrium_with": ["the phases into which the crystal would decompose, in its place", "elemental Sr", "solid SrS from the Materials Project"], "adds_to_formation_energy_eV": 4.78}, "unpaired_electrons": {"+1": 1, "0": 0, "-2": 0}, "capture_of_a_carrier": {"charge_before": -2, "captures": "hole", "zero_phonon_line_eV": 2.7, "relaxation_energy_eV": 1.05, "mean_phonon_energy_meV": 17, "huang_rhys_factor": 61.1, "classical_barrier_to_nonradiative_capture_eV": 0.64, "emission_peak_if_radiative_eV": 1.65, "emission_width_at_300_K_eV": 0.56}}, "ground_state": {"method": "r²SCAN+rVV10", "program": "our DFT code", "energy_above_hull_meV_per_atom": 5, "magnetic_order": "none"}, "notes_on_the_results": {"notes": ["Aligned by the mean electrostatic potential, HSE06's valence-band top lies 0.37 eV below r²SCAN+rVV10's, and its conduction-band bottom 0.21 eV above r²SCAN+rVV10's, whose gap is 2.70 eV with the supercell's settings. Unless it is said below, a deep level stays put while those edges move, so its depth changes by that edge's shift.", "The level (0/−2) takes more than one electron at once (negative U), and there the charge −1 lies 0.34 eV higher.", "At a charge of −2, it has 4 Sr at 2.66 Å and 4 S at 3.05 to 3.09 Å. At a charge of 0, it has 1 S at 2.07 Å, and one S atom has moved 1.0 Å away from it. At a charge of +1, with one unpaired electron and 59% of the atoms' spin on two S, it has 1 S at 2.03 Å, and one S atom has moved 0.9 Å away from it.", "At a charge of +2 it or the atoms near it can rearrange, but the best such structure that was found misses being stable by 0.15 eV where it comes nearest: it has 1 S at 2.14 Å and 1 Se at 2.46 Å, and one Sr atom has moved 0.7 Å away from it.", "These energies put the crystal 5 meV per atom above its competing phases of other formulas, which is within the functional's error, so it is taken as level with them, which narrows the chemical potentials' range or fixes them. From its element at 0 K, whatever else that would form, it costs 0.20 eV less.", "At a charge of −2 the defect can capture a hole from the valence-band top, which frees 2.70 eV. The atoms then move, by 5.7 amu^½ Å in mass-weighted distance, and give 1.05 eV to phonons, so the emission peaks at 1.65 eV. Of that relaxation, 0.26 eV is the correction for the cell's size, mostly for the ions' polarisation beyond it. The motion and its forces are only those within the cell. By the forces that set off that motion, the phonons' mean energy is 17 meV, and so the Huang–Rhys factor is 61. That makes the band 0.32 eV wide at half its height in the cold, and 0.56 eV at 300 K. The two states' parabolas cross 0.64 eV up, which is the classical barrier to capture without light. Any error in HSE06's gap passes into these energies. This capture is at the level (−1/−2), 2.70 eV above the valence-band top and 0.58 eV below the conduction-band bottom. That isn't among the levels above, since the state at a charge of −1 misses being stable by 0.34 eV where it comes nearest. In that state, with one unpaired electron and 84% of the atoms' spin on two S, it has 1 S at 2.50 Å and 4 Sr at 2.68 to 3.03 Å. Stiff modes rule the phonons' mean energy, so the Huang–Rhys factor is a lower bound. In our tests in GaN, this method's emission peaks were 0.15 to 0.9 eV too low.", "That near the conduction-band bottom, and at so high a charge, (0/−2) may not lie in the gap at all, given the error of the correction for the cell's size.", "Each charge's spin was chosen at a k-point that splits degenerate levels, and in PBEsol unless another came close there, so a higher one may be the true one. Only its likeliest places were calculated, so a lower one may have been missed. Only the nearest neighbours are listed, so longer bonds may be left out. HSE06 often makes so wide a gap too narrow, by a few tenths of an eV or, in the widest, by over 2 eV, so levels may lie further from one edge or both than is given, and one just inside the true gap may be missed. The edges' error also passes into the formation energies of charged states, and of those with a shallow or localised carrier."], "on_the_method": {"known_error": "This sort of defect wasn't checked systematically, but donors' levels deeper than 0.1 eV were 0.4 eV from measured ones on average, and anion vacancies' 0.6 eV; formation energies were 0.5 eV off for Schottky and Frenkel pairs, nearly all in halides, and a like calculation of neutral oxygen vacancies was 0.8 eV off."}}, "run_times": {"this_property": ["Our DFT code, r²SCAN single point, 2 runs (8 atoms): 8 s (48 k-points) and 12 s (200 k-points) on 4 vCPUs (AMD EPYC).", "Our DFT code, r²SCAN single point with band energies, 3 runs (8 atoms, 48 k-points): from 8 s (bands at 15 k-points) to 19 s (bands at 97 k-points) on 4 vCPUs (AMD EPYC), summing to 37 s.", "Our DFT code, HSE06 single point (8 atoms, 48 k-points): 23 s on 16 vCPUs (AMD EPYC).", "Our DFT code, r²SCAN single point with band energies (8 atoms, 80 k-points, bands at 4 k-points): 8 s on 4 vCPUs (AMD EPYC 9R45).", "Our DFT code, r²SCAN DFPT Γ-point phonons, permittivity and Born charges with their ground state (8 atoms, 48 k-points, further k-points of its own for the field's response): 2.2 min on 4 vCPUs (Intel Xeon Platinum 8488C).", "pydefect, finite-size charge corrections, 20 runs: 2 to 3 s each on 4 vCPUs, summing to 42 s.", "Its runs, timed or not, include those on the perfect crystal, and any on an element, but not those behind its hull of competing phases."]}}